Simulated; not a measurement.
{"formula": "MgS", "space_group": "F-43m", "property": "a U for most anions' p and metals' d shells, and the gap", "method": {"name": "ACBN0, starting from the crystal as relaxed in r²SCAN", "program": "Octopus 16.4; Quantum ESPRESSO 7.5", "run_in": "PBEsol+U by ACBN0", "as_run": ["Octopus calculated a U, less its J, for each shell below, from its own orbitals and occupations by ACBN0, self-consistently in PBEsol, without spin or spin–orbit coupling and with no atom moved."], "by_quantity": ["band gap: PBEsol with ACBN0's U's"], "in_general": "ACBN0 gives most anions' p shells and most metals' filled or filling d shells a U, from their Hartree–Fock energy, self-consistently in PBEsol without spin–orbit coupling. Its orbitals aren't orthogonalised, which can change gaps by 1 eV. A magnet starts from its ground state's order, and its orbitals' states aren't searched. On 67 crystals, four magnetic, our tests missed measured gaps by 0.5 eV on average, and by up to 2.4. Octopus calculates the U's and the bands, and Quantum ESPRESSO checks the gap with the same U's. Our own scripts read the gaps from them."}, "notes": ["Octopus calculated a U, less its J, for each shell below, from its own orbitals and occupations by ACBN0, self-consistently in PBEsol, without spin or spin–orbit coupling and with no atom moved.", "Hubbard U: S 3p 6.28 eV. No other shell gets one. A state counts towards a U by its share on that shell, so the U is smaller, often by half, where the shell's band mixes with another.", "The band edges were sought on the k-mesh, and at the ground state's own edges and nearest valleys."], "values": {"band_gap_by_ACBN0_in_eV": 5.49, "mean_U_of_the_most_electronegative_anion's_p_shell_by_ACBN0_in_eV": 6.3}, "structure": {"cell": {"a": 5.663}, "sites": [["Mg", "4a", 0, 0, 0], ["S", "4c", 0.25, 0.25, 0.25]], "relaxed_in": "r²SCAN", "starting_structure": "a calculated one from the Open Quantum Materials Database"}, "notes_on_the_results": {"notes": ["Band gap: those U's give 5.49 eV (Quantum ESPRESSO, which checks it, gives 5.53 eV). It is direct. In plain PBEsol, on the same structure, the gap is 3.29 eV."]}, "run_times": {"this_calculation": ["Octopus, PBEsol ACBN0 self-consistent DFT+U ground state with a second run without U (2 atoms, 4×4×4 k-mesh, 24×24×24 real-space grid): 41 s on 16 vCPUs (AMD EPYC)."]}}